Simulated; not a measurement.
{"formula": "Sr3AlP3", "space_group": "Cmce", "property": "point defect", "of": {"defect": "interstitial Al"}, "method": {"name": "HSE06 supercell at one k-point, with the atoms held where r²SCAN+rVV10 left them after a search in PBEsol, and corrected for its size", "program": "VASP 6.6.1, with our DFT code for the band gap and the permittivities, and pydefect 0.10.1 for the correction"}, "notes": ["Charges from +3 to +1 were calculated, in a supercell of 56 atoms whose images lie 9.9 Å apart. There, at one mean-value k-point, away from Γ, VASP relaxed eight defect structures with PBEsol, and then, with r²SCAN+rVV10, the best at each charge that the defect held. A relaxation stops, often at its first step in the second functional, once it is predicted to gain under 4 meV more in the first or 8 meV in the second, and that gain is counted. One that runs out of steps may have up to 50 meV left. The size correction (after Kumagai and Oba) uses a static permittivity of 14.5 to 16.3 by axis.", "Only its likeliest places were calculated, so a lower one may have been missed. Only the nearest neighbours are listed, so longer bonds may be left out.", "The remaining notes are on the crystal's structure and ground state.", "The gap in r²SCAN+rVV10 is typically 20 to 30% too narrow, by our tests."], "caution": "The crystal's structure or ground state is in some doubt; see the notes after the results.", "values": {"host_band_gap_eV": 1.79, "stable_charges": [3, 1, 0], "further_charges_may_be_stable": true, "transition_levels": [{"charges": "+3/+1", "above_valence_band_eV": 1.29, "below_conduction_band_eV": 0.5}, {"charges": "+1/0", "above_valence_band_eV": null, "below_conduction_band_eV": null}]}, "structure": {"cell": {"a": 18.642, "b": 6.435, "c": 12.372}, "sites": [["Sr", "8f", 0, 0.1688, 0.1529], ["Sr", "16g", 0.1772, 0.1848, 0.8684], ["Al", "8d", 0.4159, 0, 0], ["P", "8f", 0, 0.2075, 0.4003], ["P", "16g", 0.1576, 0.2004, 0.6189]], "relaxed_in": "r²SCAN+rVV10", "starting_structure": "a calculated one from the Alexandria database"}, "ground_state": {"method": "r²SCAN+rVV10", "program": "our DFT code", "energy_above_hull_meV_per_atom": 0, "magnetic_order": "none"}, "notes_on_the_results": {"notes": ["VASP then ran HSE06 on four of the defect's structures and on the perfect cell, with the atoms held. Those are the states that were stable in r²SCAN or might become so, and the hybrid hasn't tested any other charge. The valence-band top is the perfect cell's highest level, moved by r²SCAN's step from its k-point to the true top, and the gap of 1.8 eV is HSE06's by our DFT code.", "As the Fermi level rises through the gap, the defect's charge goes from +3 to +1, then 0. (+3/+1) lies 1.29 eV above the valence-band top and 0.50 eV below the conduction-band bottom. It takes more than one electron at once (negative U), and there the charge +2 lies 0.10 eV higher. (+1/0) isn't settled: at a charge of 0, its electron might trap itself in so polar a crystal, and no distortion that would trap it was calculated. It isn't known whether the defect can turn negative.", "Counting from the valence-band top, the study from r²SCAN+rVV10's energies, in the same gap, has (+3/+2) at 1.24 eV; (+2/+1) at 1.28 eV; (+1/0) not settled. That study's energy at a charge of +2 isn't plain r²SCAN's, whose self-interaction tends to spread a carrier. The trapped electron's energy is taken from its orbital, as calculated in the same structure without that carrier. Not all of that study's levels are settled.", "At a charge of +3, it has 4 P at 2.40 to 2.45 Å. At a charge of +1, it has 3 P at 2.37 to 2.51 Å and 1 Sr at 2.83 Å.", "With self-interaction taken out, the study in r²SCAN traps an electron 0.55 eV from the conduction-band bottom, at a charge of +2. Methods can differ by half an eV or more on such a carrier, even on one structure.", "The remaining notes are on the crystal's structure and ground state.", "Learned potentials relaxed some other structures of this formula and put them higher, and DFT didn't calculate them, so one may still be lower."], "on_the_method": {"known_error": "This sort of defect wasn't checked systematically, but donors' levels deeper than 0.1 eV were 0.3 eV from measured ones on average, and anion vacancies' 0.5 eV."}}, "run_times": {"this_property": ["Our DFT code, r²SCAN single point (28 atoms, 12 k-points): 15 s on 4 vCPUs (AMD EPYC).", "Our DFT code, r²SCAN single point (28 atoms, 48 k-points): 19 s on 16 vCPUs (AMD EPYC).", "Our DFT code, r²SCAN single point with band energies (28 atoms, 12 k-points, bands at 31 k-points): 17 s on 16 vCPUs (AMD EPYC).", "Our DFT code, r²SCAN single point with band energies (28 atoms, 12 k-points, bands at 4 k-points): 19 s on 4 vCPUs (AMD EPYC).", "Our DFT code, HSE06 single point (28 atoms, 12 k-points): 90 s on 32 vCPUs (AMD EPYC).", "Our DFT code, r²SCAN single point with band energies (28 atoms, 45 k-points, bands at 4 k-points): 10 s on 16 vCPUs (AMD EPYC).", "Our DFT code, r²SCAN DFPT Γ-point phonons, permittivity and Born charges with their ground state (28 atoms, 45 k-points, further k-points of its own for the field's response): 3.6 min on 16 vCPUs (AMD EPYC).", "pydefect, finite-size charge corrections, 22 runs: 2 to 6 s each on 4 vCPUs, summing to 64 s.", "Its runs, timed or not, include those on the perfect crystal, and the semilocal search for the defect's structures."]}}